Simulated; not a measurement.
{"property": "adsorption energy", "adsorbate": "MoF6", "adsorbate_name": "molybdenum hexafluoride", "adsorbate_formula": "F6Mo", "surface": "bare Mo(110)", "series": ["Adsorption of compounds of Mo on bare Mo(110), changing the ligands", "Adsorption of the compounds MF6 on bare Mo(110), changing the central atom M", "Adsorption of MoF6 on the close-packed faces of bare metals, changing the metal", "Adsorption of MoF6 on the metals, nitrides and oxides that meet in selective deposition, changing the surface"], "definition": "The energy of the slab with one adsorbate, less those of the relaxed clean slab and the free adsorbate, so that a negative one means binding. It has no zero-point, thermal or spin–orbit term.", "method": "Plane-wave PAW DFT, with a dipole correction and Gaussian smearing of 0.2 eV, extrapolated to none. r²SCAN+rVV10 relaxed the slabs at a cutoff of 570 eV with a Γ-centred 3×3 mesh. rev-vdW-DF2 and vdW-DF2 each relaxed the lowest structure and its references again, with no search of its own (so a looser form may be lower in it) and with the slab scaled to its own lattice, at 510 eV (570 for vdW-DF2). The free adsorbate is in a box, at Γ with 0.01 eV of smearing. The DFT code's cutoffs are the middle of a smooth edge, and its single points have its search for lower electronic states. Its runs with the adsorbate are spin-polarised, with a free moment.", "slab": "The slab was cut from the bulk crystal, with 4 atomic layers. The lowest 2 are held at the bulk's places. Its cell has 64 Mo, and one adsorbate on one side, which is 0.89 per nm².", "search": "The learned potential PET-MAD with D3 and another learned potential proposed poses from 240 starts and 72 further moves. DFT took a few steps in 13 trials, and went on to relax 5. The search was for the whole molecule, and didn't look for its reactions, whose products may lie much lower. Starts were put in contact, so a barrier may lie between the gas and a structure here.", "known_errors": "Against 16 measured energies of NH₃ and small organic molecules on Cu, Ag, Au and Pt, r²SCAN+rVV10 failed our check. It missed them by 0.22 eV on average (31% of their mean), always binding too strongly, and changes between like cases by 0.22 eV (42%). The other methods' errors in the energies were 11% in rev-vdW-DF2, 34% in vdW-DF2 and 55% in RPBE (4 cases). None of those adsorbates had F or Mo. Against the RPA on its own structures, on Cu, Ru, Mo and TiN, r²SCAN+rVV10 bound molecules more strongly by 0.42 eV on average (44%, in 38 cases), and atoms and radicals by 0.45 eV (12%, in 17). rev-vdW-DF2 did so by 21% and 13%. In 70 random cases, two searches that were at least as thorough as this one differed by over 0.05 eV in five (by up to 1.2 eV, or about 50%), and in a sixth only one of them found a minimum with the molecule whole. So a lower structure is missed in a few per cent or more. In 25 cases, 1.3 to 2 times the area moved the energy by 0.02 eV on average (1%), and 0.19 at most. On ten metallic faces two more held layers moved CO's and O's energies by 0.06 eV on average (2%), and by 0.13 at most.", "adsorption_energy_eV": {"r²SCAN+rVV10": -3.43, "rev-vdW-DF2": -2.53, "vdW-DF2": -2.96}, "lower_product_from_another_start": {"about": "So in r²SCAN+rVV10 the whole adsorbate is at best metastable. The barrier to this wasn't calculated and may be high, and other products may lie lower.", "spin": "Unlike the main structure, this one was calculated without spin, and wasn't tested for a magnetic state.", "binding": "It is split into F4Mo (bonded to the surface's Mo) and 2 × F (bonded to the surface's Mo). Within the adsorbate 2 Mo–F bonds opened.", "energy_from_the_same_zero_eV": {"r²SCAN+rVV10": -5.95, "rev-vdW-DF2": -5.21, "vdW-DF2": -5.05}}, "log10_of_the_desorption_rate_per_s": {"about": "Only an estimate, which takes the binding energy for the barrier. Its prefactor of 1e16 per second is assumed, and could be off by two or three powers of ten. Each 0.1 eV of error in the energy is about another, and r²SCAN+rVV10 mostly binds too strongly, so the true rate is probably higher, and may lie outside the range. A reaction may come first.", "150 °C": {"r²SCAN+rVV10": -25, "range_over_the_functionals": [-25, -14]}, "300 °C": {"r²SCAN+rVV10": -14, "range_over_the_functionals": [-14, -6]}}, "in_r²SCAN+rVV10": {"geometry": {"about": "A bond here is a distance within 0.4 Å of the sum of two covalent radii, or 0.3 Å with H.", "binding": "4 of its F are each bonded to 1 Mo of the surface.", "bonds_to_the_surface": {"adsorbate F (which had bonds to 1 Mo) to surface Mo": {"ang": [2.03, 2.03, 2.23, 2.23], "bond_index_ICOBI": [0.36, 0.36, 0.2, 0.2]}}, "height_of_its_lowest_F_over_the_outermost_Mo_ang": 2.08, "its_most_changed_bonds_free_and_adsorbed_ang": {"Mo–F": [[1.829, 2.139], [1.829, 2.139], [1.829, 1.964], [1.829, 1.964]]}, "largest_move_in_the_slab_but_for_H_ang": {"Mo": 0.11}, "shortest_distance_to_its_periodic_images_ang": 8.16}, "parts_of_the_energy_eV": {"straining_the_slab": 0.2, "straining_the_adsorbate": 3.28, "joining_the_two_in_those_shapes": -6.91}, "rVV10's_term_within_the_whole_eV": -0.42, "bader_charges_e": {"net_on_the_adsorbate's_atoms": -1.55, "at_its_closest_bonds_before_and_after": {"adsorbate F (which had bonds to 1 Mo)": [-0.54, -0.73], "surface Mo": [-0.07, 0.33]}}, "dipole_of_the_free_adsorbate_debye": 0.0, "work_function_clean_and_covered_eV": [4.74, 5.48], "d_band_centre_of_the_clean_site_from_the_fermi_level_eV": {"Mo": -0.22}, "moments_muB": {"free_adsorbate": 0.0, "clean_slab": 0.0, "slab_with_the_adsorbate": 1.75, "of_which_on_the_adsorbate_by_hirshfeld": 1.84}, "other_relaxed_structures": [{"binding": "3 of its F are each bonded to 1 Mo of the surface; 1 of its F is bonded to 2 Mo of the surface.", "closest_bonds": ["adsorbate F (which had bonds to 1 Mo) to surface Mo, 2.06 Å", "adsorbate F (which had bonds to 1 Mo) to surface Mo, 2.17 Å"], "spin": "Unlike the main structure, this one was calculated without spin, and wasn't tested for a magnetic state."}], "structure": {"about": "In Å, from the slab's nearest atom, with z along the outward normal.", "cell_ang": [[10.891, 0.0, 0.0], [-3.63, 10.268, 0.0], [0.0, 0.0, 28.0]], "adsorbate": ["Mo 1.85 -1.31 3.06", "F 0.34 -0.24 1.99", "F 2.91 -2.06 4.40", "F 3.36 -2.38 1.99", "F 0.84 -2.74 2.17", "F 2.86 0.12 2.17", "F 0.79 -0.56 4.40"], "nearest_atoms_of_the_slab": ["Mo 0.00 0.00 0.00", "Mo 3.70 -2.62 0.00", "Mo 0.90 -2.65 -0.06", "Mo 2.80 0.04 -0.06", "Mo 1.84 -5.19 -0.12", "Mo 5.51 0.00 -0.12", "Mo 1.86 2.58 -0.12", "Mo -1.81 -2.61 -0.12", "Mo 6.38 -2.58 -0.11", "Mo -0.86 2.53 -0.11", "Mo 4.56 -5.15 -0.11", "Mo -2.68 -0.04 -0.11", "Mo -0.89 -5.19 -0.11", "Mo 4.59 2.57 -0.11"]}}, "as_the_other_functionals_relaxed_it": {"rev-vdW-DF2": {"lattice_longer_by_percent": 0.1, "bond_from_its_F_to_Mo_ang": 2.05}, "vdW-DF2": {"lattice_longer_by_percent": 2.7, "bond_from_its_F_to_Mo_ang": 2.08}}, "orbital_levels_from_the_vacuum_eV": {"about": "An empty level within 1.2 eV of the vacuum is left out.", "r²SCAN+rVV10": {"free_adsorbate": {"highest_filled": -11.13, "lowest_empty": -6.26}}}, "runs_below": "They are those on the slab with its adsorbate, and any that ran out of memory. The references' had like inputs, and are left out with their warnings. The first steps were stopped after six on purpose, which the DFT code can call a failure.", "run_times": ["relaxations with a learned potential, and not DFT, 2 runs (71 atoms): 2 to 31 s each on one shared H100.", "anneals by molecular dynamics, and relaxations with a learned potential, and not DFT (71 atoms): 52 s on one shared H100.", "search for poses with the learned potential PET-MAD-S 1.6.0 and D3 (71 atoms): 449 s on 16 vCPUs (Intel Xeon).", "r²SCAN+rVV10 first steps from several poses in the DFT code, 4 runs (71 atoms): 596 to 1,349 s each on 8 vCPUs (AMD EPYC).", "r²SCAN+rVV10 relaxation, 3 runs (71 atoms): 329 to 1,091 s each on 8 vCPUs (AMD EPYC).", "r²SCAN+rVV10 single point (71 atoms): 1,089 s on 16 vCPUs (AMD EPYC).", "r²SCAN+rVV10 relaxation (71 atoms): 370 s on 16 vCPUs (AMD EPYC).", "run in the DFT code that needed more memory: 418 s on 16 vCPUs (AMD EPYC).", "r²SCAN+rVV10 single point (71 atoms): 512 s on 32 vCPUs (AMD EPYC).", "r²SCAN+rVV10 single point, 2 runs (71 atoms): 263 to 384 s each on 8 vCPUs (AMD EPYC).", "run in the DFT code that needed more memory: 310 s on 8 vCPUs (AMD EPYC).", "rev-vdW-DF2 relaxation (71 atoms): 186 s on 16 vCPUs (AMD EPYC).", "rev-vdW-DF2 single point (71 atoms): 179 s on 16 vCPUs (AMD EPYC).", "vdW-DF2 relaxation (71 atoms): 220 s on 16 vCPUs (AMD EPYC).", "vdW-DF2 single point, 2 runs (71 atoms): 53 to 217 s each on 16 vCPUs (AMD EPYC).", "rev-vdW-DF2 relaxation (71 atoms): 221 s on 8 vCPUs (AMD EPYC).", "rev-vdW-DF2 single point (71 atoms): 73 s on 8 vCPUs (AMD EPYC).", "vdW-DF2 relaxation (71 atoms): 288 s on 8 vCPUs (AMD EPYC)."]}